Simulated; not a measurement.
{"formula": "CaHI", "space_group": "P4/nmm", "property": "surface energy and band edges", "of": {"face": "(0 0 1)", "termination": "I, with Ca at 1.57 Å beneath it as cut"}, "method": {"name": "r²SCAN+rVV10 on a slab, with HSE06 for the band edges that are marked so", "program": "dft", "known_error": "In our tests on ten faces, ionisation energies were on average 0.4 eV off in HSE06 and 0.8 in r²SCAN, and up to 1.1 and 1.7 too low (MgO), and seven faces' affinities 0.3 and 0.4 eV off on average, and up to 0.9 and 1.2; the surface energy is untested."}, "notes": ["Layers, chains or molecules can stay where the learned potential left them, with forces under the limit, so the outer atoms' moves are unsure.", "The cut breaks no bond between nearest neighbours.", "The slab is bare and stoichiometric. A learned potential (PET-OMat) chose its cut and starting positions, from which r²SCAN+rVV10 relaxed it, with its middle held. A reconstruction may have been missed.", "The remaining notes are on the crystal's structure and ground state.", "The gap in r²SCAN+rVV10 is typically 20 to 30% too narrow, by our tests.", "With spin–orbit coupling a gap in r²SCAN+rVV10 is usually too narrow, so it needn't be nearer the real one than the gap without."], "values": {"surface_energy_J_per_m2": 0.13, "cleavage_energy_meV_per_A2": 15.7, "ionisation_energy_eV": 6.44, "electron_affinity_eV": 2.82, "ionisation_energy_hse06_eV": 6.78, "electron_affinity_hse06_eV": 2.66, "gap_at_face_eV": 3.61, "tensile_surface_stress_averaged_over_directions_N_per_m": 0.1, "outer_atoms_move_out_from_slab_middle_A": {"I": 0.01}}, "structure": {"origin_choice": 2, "cell": {"a": 4.002, "c": 8.773}, "sites": [["Ca", "2c", 0.25, 0.25, 0.1382], ["H", "2a", 0.75, 0.25, 0], ["I", "2c", 0.25, 0.25, 0.6826]], "relaxed_in": "r²SCAN+rVV10", "starting_structure": "a measured one from the Crystallography Open Database", "slab": {"atoms": 18, "thickness_A": 26.3, "surface_cell": {"a": 4.0, "b": 4.0, "gamma": 90.0}}}, "ground_state": {"method": "r²SCAN+rVV10", "program": "dft", "energy_above_hull_meV_per_atom": 0, "magnetic_order": "none"}, "notes_on_the_results": {"notes": ["The values leave out spin–orbit coupling, which takes the crystal's gap from 3.61 to 3.42 eV, and can move both band edges.", "The remaining notes are on the crystal's structure and ground state.", "Its volume ends 5% smaller than in the measured structure from which it began. The calculation leaves out thermal and zero-point expansion."]}, "run_times": {"this_property": ["The learned potential PET-OMat, first guess at the structure, which DFT may not use (6 atoms): 11 s on 4 vCPUs (AMD EPYC).", "The learned potential PET-OMat, screening and relaxations of candidate slabs (at most 128 atoms, 12 faces): 1.9 min on 16 vCPUs (AMD EPYC).", "r²SCAN+rVV10 relaxation in a fixed cell (12 atoms, 16 k-points, cell with vacuum, 4 steps): 16 s on 4 vCPUs (Intel Xeon).", "r²SCAN+rVV10 relaxation in a fixed cell (18 atoms, 16 k-points, cell with vacuum, 2 steps): 7 s on 16 vCPUs (AMD EPYC).", "r²SCAN+rVV10 single point, 4 runs: from 6 s (6 atoms, 75 k-points) to 17 s (18 atoms, 25 k-points, cell with vacuum) on 4 vCPUs (Intel Xeon), summing to 43 s.", "r²SCAN+rVV10 single point with band energies (18 atoms, 25 k-points, bands at 23 k-points, cell with vacuum): 7 s on 16 vCPUs (AMD EPYC).", "r²SCAN+rVV10 single point with band energies (6 atoms, 75 k-points, bands at 1 k-point): 7 s on 4 vCPUs (Intel Xeon).", "HSE06 single point with band energies (6 atoms, 75 k-points, bands at 4 k-points): 12 s on 16 vCPUs (AMD EPYC).", "HSE06 single point (12 atoms, 9 k-points, cell with vacuum): 14 s on 16 vCPUs (Intel Xeon).", "Together these used 46 vCPU-minutes."]}}